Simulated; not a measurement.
{"formula": "CaGa4", "space_group": "I4/mmm", "property": "electron–phonon coupling and superconductivity", "method": {"name": "An attempt at harmonic phonons and their coupling to the electrons by linear response in r²SCAN, without spin–orbit coupling", "program": "dft", "known_error": "In our tests, several metals that have been made had an imaginary phonon in PBEsol, and of the 48 that didn't, three had one in r²SCAN."}, "structure": {"cell": {"a": 4.321, "c": 10.627}, "sites": [["Ca", "2a", 0, 0, 0], ["Ga", "4d", 0, 0.5, 0.25], ["Ga", "4e", 0, 0, 0.385]], "relaxed_in": "r²SCAN", "starting_structure": "a calculated one from the Materials Project"}, "values": {"electron_phonon_coupling_lambda": null, "superconducting_temperature_K": null}, "ground_state": {"method": "r²SCAN", "program": "dft", "energy_above_hull_meV_per_atom": 0, "magnetic_order": "none"}, "notes_on_the_results": {"notes": ["No value is given. In r²SCAN it has an imaginary harmonic phonon, of 2.7i meV at Γ. The crystal may distort, or be held by its atoms' own motion, or the functional may be wrong. A mode this small can also come from too few k-points. Over the two modes of that frequency, Ga has 100% of the atoms' mean square displacement. That displacement is 100% in the plane of a and b. Of the mean square motion between Ga and its nearest neighbours (Ga), 1% is along the bonds and the rest across them."]}, "run_times": {"this_property": ["r²SCAN single point, 2 runs (5 atoms): 8 s (128 k-points) and 11 s (864 k-points) on 4 vCPUs (Intel Xeon).", "r²SCAN relaxation (5 atoms, 400 k-points, 2 steps): 15 s on 4 vCPUs (Intel Xeon).", "r²SCAN DFPT electron–phonon coupling with its ground state, Boltzmann resistivity and Eliashberg equations, stopped early after an imaginary phonon (5 atoms, 432 k-points, 16-point q-mesh): 67 s on 16 vCPUs (AMD EPYC).", "Together these used 20 vCPU-minutes."]}}